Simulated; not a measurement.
{"formula": "Co2PtNb4Se12", "space_group": "C2/m", "property": "Bader charges", "method": {"name": "r²SCAN+rVV10, with Bader's analysis of the density", "program": "our DFT code", "known_error": "In our tests on over 100 crystals, our DFT code's and VASP's mean charges of an element differed by 0.01 e in the median, and by about 0.3 e at most, in perchlorates, where our DFT code's match a calculation with all the electrons."}, "notes": ["Sites are numbered by element in the order of the structure's list, and are given only where an element's atoms differ by 0.05 e or more.", "A Bader charge is not an oxidation state: in a salt it's usually smaller, and in an alloy it also counts how the atoms share the space.", "Our own script averages the atoms' charges, and gives any maximum of the density on a bond between two like atoms of a non-metal or metalloid to those atoms.", "Electrons between the atoms, as in an electride, count as an atom's unless the density has a maximum there.", "The values leave out spin–orbit coupling."], "caution": "The crystal's structure or ground state is in some doubt; see the notes after the results.", "values": {"mean_charges_e": {"Co": 0.26, "Pt": -0.07, "Nb": 1.61, "Se": -0.57}, "charges_of_unlike_sites_e": {"Se1": -0.53, "Se2": -0.78, "Se3": -0.5, "Se4": -0.44, "Se5": -0.58, "Se6": -0.63}, "mean_basin_volumes_Å3": {"Co": 11.2, "Pt": 20.5, "Nb": 13.0, "Se": 25.9}}, "structure": {"cell": {"a": 13.11, "b": 3.401, "c": 19.231, "beta": 109.13}, "sites": [["Co", "4i", 0.2283, 0, 0.282], ["Pt", "2a", 0, 0, 0], ["Nb", "4i", 0.2585, 0, 0.594], ["Nb", "4i", 0.3789, 0, 0.8512], ["Se", "4i", 0.038, 0, 0.8838], ["Se", "4i", 0.1275, 0, 0.4522], ["Se", "4i", 0.1929, 0, 0.073], ["Se", "4i", 0.1873, 0, 0.7646], ["Se", "4i", 0.3768, 0, 0.3907], ["Se", "4i", 0.4018, 0, 0.7204]], "relaxed_in": "r²SCAN+rVV10", "starting_structure": "a calculated one from the Open Quantum Materials Database"}, "ground_state": {"method": "r²SCAN+rVV10", "program": "our DFT code", "energy_above_hull_meV_per_atom": 0, "magnetic_order": "none"}, "notes_on_the_results": {"notes": ["The remaining notes are on the crystal's structure and ground state.", "The ground state's bands, in r²SCAN+rVV10, touch or overlap only slightly, and that functional can close a real gap."]}, "run_times": {"this_property": ["Our DFT code, r²SCAN+rVV10 single point with Bader charges (19 atoms, 216 k-points): 31 s on 16 vCPUs (AMD EPYC)."]}}